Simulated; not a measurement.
{"material": "amorphous Zn₇₆Sn₂₄ oxide", "family": "amorphous oxide semiconductors", "design": {"base": "Zn", "second": "Sn", "second_percent": 24, "third": null, "third_percent": 0, "fourth": null, "fourth_percent": 0}, "nominal_atomic_percent": {"O": 55.36, "Sn": 10.71, "Zn": 33.93}, "method": "One cell of this glass, which learned potentials quenched from the melt and DFT then relaxed. One cell's values scatter about the glass's. Springs kept the hot anions from pairing. So fast a quench leaves more disorder than a real glass has, and the composition may really crystallise or unmix. VASP then calculated the cells in r²SCAN+rVV10 at one k-point, without spin. A cell counts as relaxed if no force is over 0.15 eV/Å. A learned potential proposes how the ions follow a strain or a field, and directions in which it slides are pinned. That can leave one cell's modulus a fifth too high. The moduli are Voigt's averages, an upper bound. Neighbours are counted within 1.32 times the cation's usual distance to its three nearest anions, and their means are over the cations. The mean bond length averages each kind of bond's median. The formation energy is from the elements' crystals and molecules, whose runs had their own cutoff and k-meshes, with no correction. The electrons' responses are plain r²SCAN's. The spectrum is of independent electrons on a finer mesh, with the empty bands raised by HSE06's shift. Tauc's line is fitted where α is 30,000 to 200,000 per cm, and no gap is given where it ends well below the cells' lowest transitions. The index is at 633 nm, from ε∞ in a finite field, with that spectrum's dispersion.", "check_against_measurements": {"summary": "Against measurements on dense films and bulk glasses of oxides and oxynitrides, this method's mean error, and its root-mean-square error in a change, were: density 1% low and 5% (45 cases); Young's modulus 18% low and 21% (29 cases); index 1% high and 3% (34 cases); dielectric constant κ 3% low and 37% (76 cases); Tauc gap 13% low and 23% (31 cases, and 1 with no value). Over amorphous materials of all sorts, they were 1% high and 2% for 50 bond lengths, and 1% high and 13% for 53 coordination numbers. No formation energy or thermal conductivity was compared.", "properties": {"density": {"bar": "met", "least_change_taken_as_resolved": "12%"}, "Young's modulus": {"bar": "missed, with an error in a change of 21% (23% among films), against a bar of 11% and 64% for predicting no change", "least_change_taken_as_resolved": "26%"}, "refractive index": {"bar": "missed, with an error in a change of 4.1% among films, against a bar of 3.5% and 19% for predicting no change", "least_change_taken_as_resolved": "7%"}, "dielectric constant κ": {"bar": "missed, with an error in a change of 37% (45% among films), against a bar of 15% and 90% for predicting no change", "least_change_taken_as_resolved": "57%"}, "mean bond length": {"bar": "missed, with an error in a change of 2.7% among films, against a bar of 2% and 22% for predicting no change", "least_change_taken_as_resolved": "4%"}, "mean coordination number": {"bar": "missed, with an error in a change of 13% (15% among films), against a bar of 10% and 69% for predicting no change", "least_change_taken_as_resolved": "17%"}}}, "atoms_in_the_cell": {"O": 57, "Sn": 11, "Zn": 35}, "density_g_per_cm3": 6.098, "youngs_modulus_gpa": 108.173, "mean_coordination": 4.717, "mean_bond_length_angstrom": 2.014, "formation_energy_ev_per_atom": -1.651, "bulk_modulus_gpa": 110.972, "shear_modulus_gpa": 40.437, "failures": [], "structure_from_the_learned_potential": {"cubic_cell_side_angstrom": 10.721, "positions_angstrom": {"O": [[9.904, 2.095, 3.519], [6.154, 3.342, 0.122], [5.758, 1.374, 8.323], [5.565, 1.324, 2.771], [0.929, 2.119, 1.344], [1.018, 10.347, 7.378], [3.724, 3.352, 2.528], [6.057, 9.976, 6.271], [8.238, 7.78, 7.234], [5.376, 4.137, 7.991], [7.088, 3.428, 3.105], [4.99, 2.451, 5.4], [2.95, 2.007, 7.352], [7.853, 10.503, 9.526], [9.875, 8.128, 4.853], [10.618, 5.373, 9.662], [6.624, 7.672, 4.219], [8.219, 2.565, 9.055], [4.879, 6.735, 7.054], [7.652, 8.924, 1.678], [10.631, 10.377, 9.903], [1.654, 7.88, 0.018], [5.211, 0.473, 10.678], [10.702, 2.053, 6.221], [3.178, 8.401, 8.447], [2.222, 8.008, 2.69], [2.014, 2.278, 4.444], [3.646, 8.085, 5.289], [2.936, 0.307, 2.626], [9.908, 5.46, 7.033], [2.656, 10.63, 9.874], [1.996, 5.273, 1.636], [9.175, 8.035, 10.218], [8.115, 0.058, 4.161], [7.843, 2.817, 6.015], [7.111, 6.136, 1.515], [2.46, 4.915, 7.623], [5.025, 9.396, 3.173], [8.255, 1.151, 1.016], [9.19, 4.254, 0.998], [3.142, 2.951, 10.06], [4.018, 4.864, 4.969], [10.327, 10.019, 1.94], [4.535, 6.463, 2.764], [3.946, 5.906, 10.239], [9.068, 5.46, 4.274], [4.6, 8.371, 0.787], [10.317, 6.906, 2.049], [1.064, 10.286, 4.505], [0.319, 7.859, 7.953], [6.761, 5.462, 5.711], [3.55, 0.19, 5.312], [8.996, 10.551, 6.979], [0.348, 2.339, 9.157], [7.792, 5.64, 9.041], [5.825, 8.79, 8.622], [1.096, 5.096, 4.615]], "Sn": [[3.881, 1.775, 3.832], [3.174, 6.913, 1.095], [5.011, 6.557, 5.013], [1.713, 0.975, 6.055], [7.404, 9.553, 7.771], [2.981, 9.385, 3.937], [9.48, 6.728, 8.616], [6.879, 1.477, 10.138], [5.995, 7.789, 2.179], [1.438, 9.145, 9.09], [8.983, 9.937, 0.371]], "Zn": [[2.406, 3.386, 1.065], [6.42, 5.868, 7.734], [3.408, 6.458, 8.431], [4.676, 10.63, 1.664], [10.124, 0.947, 8.166], [0.912, 0.942, 2.964], [8.252, 4.891, 2.686], [7.578, 1.478, 2.949], [6.499, 9.744, 4.412], [4.539, 8.696, 7.035], [8.986, 1.299, 5.478], [4.64, 4.176, 9.787], [1.862, 3.327, 8.557], [8.76, 4.471, 5.926], [2.766, 4.896, 3.515], [5.555, 3.244, 1.946], [5.009, 0.902, 6.582], [10.683, 6.538, 3.923], [4.505, 9.369, 9.836], [0.704, 8.49, 1.587], [1.01, 5.415, 6.55], [10.415, 9.063, 6.485], [0.205, 5.533, 0.807], [9.66, 9.661, 3.729], [1.212, 1.085, 10.487], [8.66, 7.227, 1.16], [7.458, 4.82, 0.004], [8.202, 7.04, 5.291], [0.268, 3.31, 4.566], [9.733, 2.507, 1.599], [6.866, 2.945, 7.671], [9.697, 3.703, 9.502], [3.888, 1.319, 9.204], [6.386, 3.687, 4.888], [3.932, 3.816, 6.651]]}}, "structure_relaxed_by_dft": {"cubic_cell_side_angstrom": 10.706, "positions_angstrom": {"O": [[9.885, 2.102, 3.519], [6.149, 3.331, 0.112], [5.748, 1.363, 8.306], [5.548, 1.308, 2.768], [0.922, 2.123, 1.35], [1.012, 10.34, 7.374], [3.717, 3.345, 2.525], [6.044, 9.944, 6.265], [8.227, 7.759, 7.224], [5.372, 4.137, 7.977], [7.072, 3.416, 3.092], [4.98, 2.438, 5.384], [2.943, 2.017, 7.348], [7.841, 10.484, 9.513], [9.866, 8.102, 4.849], [10.623, 5.369, 9.639], [6.62, 7.651, 4.21], [8.218, 2.543, 9.025], [4.89, 6.736, 7.046], [7.639, 8.912, 1.669], [10.614, 10.366, 9.892], [1.654, 7.88, 0.016], [5.199, 0.478, 10.664], [10.681, 2.064, 6.222], [3.181, 8.401, 8.426], [2.21, 7.993, 2.69], [2.005, 2.275, 4.446], [3.625, 8.054, 5.287], [2.918, 0.296, 2.625], [9.892, 5.456, 7.021], [2.654, 10.62, 9.863], [1.99, 5.268, 1.629], [9.161, 8.019, 10.203], [8.107, 0.047, 4.15], [7.824, 2.794, 5.995], [7.095, 6.126, 1.525], [2.458, 4.922, 7.609], [5.004, 9.37, 3.179], [8.24, 1.152, 1.015], [9.179, 4.256, 0.985], [3.129, 2.954, 10.046], [4.028, 4.852, 4.966], [10.313, 10.024, 1.941], [4.521, 6.441, 2.753], [3.947, 5.908, 10.228], [9.082, 5.417, 4.271], [4.593, 8.365, 0.786], [10.306, 6.907, 2.043], [1.045, 10.26, 4.511], [0.33, 7.845, 7.931], [6.77, 5.447, 5.708], [3.537, 0.181, 5.317], [8.98, 10.536, 6.965], [0.341, 2.346, 9.153], [7.795, 5.622, 9.035], [5.835, 8.755, 8.631], [1.122, 5.104, 4.61]], "Sn": [[3.865, 1.768, 3.822], [3.163, 6.909, 1.094], [5.012, 6.546, 5.013], [1.703, 0.98, 6.058], [7.396, 9.53, 7.763], [2.966, 9.364, 3.943], [9.476, 6.72, 8.603], [6.869, 1.471, 10.117], [5.984, 7.777, 2.178], [1.438, 9.138, 9.071], [8.969, 9.922, 0.37]], "Zn": [[2.396, 3.385, 1.064], [6.429, 5.87, 7.732], [3.414, 6.454, 8.416], [4.652, 10.599, 1.654], [10.079, 0.97, 8.161], [0.893, 0.937, 2.958], [8.249, 4.867, 2.69], [7.558, 1.464, 2.94], [6.493, 9.732, 4.403], [4.536, 8.695, 7.024], [8.979, 1.295, 5.455], [4.632, 4.177, 9.77], [1.841, 3.35, 8.55], [8.754, 4.441, 5.929], [2.782, 4.902, 3.502], [5.543, 3.22, 1.929], [5.014, 0.895, 6.561], [10.682, 6.524, 3.906], [4.504, 9.365, 9.82], [0.705, 8.499, 1.583], [1.012, 5.459, 6.54], [10.403, 9.056, 6.468], [0.203, 5.531, 0.8], [9.662, 9.646, 3.735], [1.205, 1.09, 10.476], [8.648, 7.209, 1.163], [7.435, 4.82, 0.012], [8.203, 7.007, 5.281], [0.272, 3.329, 4.561], [9.711, 2.504, 1.594], [6.856, 2.944, 7.649], [9.673, 3.707, 9.49], [3.874, 1.325, 9.185], [6.37, 3.681, 4.874], [3.922, 3.804, 6.644]]}}, "run_times": ["melt and quench on the learned potential PET-MAD-S 1.6 (with VASP's single points, to correct its pressure), 6 runs (101 to 103 atoms): 2,280 to 4,873 s each on 16 vCPUs (AMD EPYC, Intel Xeon).", "r²SCAN+rVV10 relaxation in VASP, 6 runs (101 to 103 atoms): 1,023 to 4,429 s each on 16 vCPUs (AMD EPYC, Intel Xeon).", "r²SCAN response to a field in VASP, 4 runs (101 to 103 atoms): 2,929 to 3,576 s each on 16 vCPUs (AMD EPYC).", "r²SCAN+rVV10 force constants in VASP, 4 runs (101 to 103 atoms): 1,410 to 2,240 s each on 16 vCPUs (AMD EPYC, Intel Xeon).", "r²SCAN+rVV10 elastic constants in VASP, 6 runs (101 to 103 atoms): 2,519 to 5,844 s each on 16 vCPUs (AMD EPYC).", "HSE06 levels in VASP, 4 runs (101 to 103 atoms): 417 to 541 s each on 16 vCPUs (AMD EPYC).", "r²SCAN optical spectrum in VASP, 4 runs (101 to 103 atoms): 1,545 to 3,012 s each on 16 vCPUs (AMD EPYC, Intel Xeon)."]}